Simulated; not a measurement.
{"film": "amorphous In–Sn oxide (In:Sn = 1:1)", "defect": "an oxygen vacancy", "series": "Oxygen vacancies in amorphous In–Sn oxide (In:Sn = 1:1), from site to site", "method": "Plane-wave PAW DFT in our DFT code, at the one k-point (¼, ¼, ¼) and at the film's own fixed lattice. r²SCAN found the structures, with the middle of a smooth cutoff at 330 eV in the searches and then at 540 eV. HSE06, DD-PBE0 and HISS are single points at those structures, at 510 eV. DD-PBE0 has 1/ε∞ = 0.252 of exact exchange, by the film's calculated ε∞, and HISS is a double range-separated hybrid. An even number of electrons was relaxed without spin, and then tested for a lower magnetic state in r²SCAN, but in the hybrids only at saddles with a narrow gap. \"HSE06, relaxed\" is no single point, but has each structure converged again in HSE06. At each charge DFT relaxed starting structures about the site, and for a full shell that stayed there a learned potential proposed more. The lowest form at the site was taken, which needn't be the lowest in the cell. Where hops were searched, it then settled, step by step, into any lower minimum that it reaches with its electrons kept, either over less than 0.2 eV or, if that minimum is no hop away, by a way no higher than its lowest hop. Values are for the settled form unless they say otherwise. A vacancy lies at that O site of the perfect film which is left over when all O are matched to those by the least movement, so it can move while trapped electrons stay on some of the same metals. An ionised one often settles at another site, and its main level then includes that move. Annealing, which wasn't done, would let an ionised one find lower sites and the glass close up further about it, and so raise its levels. Where no other start held two electrons, some moved metals or an O by 1 to 3 Å to make room for them, and how fast such a form arises is unknown. A formation energy has the Fermi level at the conduction edge, counts O from ½O₂ and H from ½H₂ at rest, and has Kumagai and Oba's correction for a charge's images. A level (q/q′) is the Fermi level at which those charges tie. Levels are counted from the same method's conduction edge in the perfect cell, with its atoms at rest, so a negative one is in the gap and a positive one in the band. That edge is at Γ, from a 2×2×2 mesh. Electrons that spread over more than a quarter of the atoms are the band's, and give no value. Atoms' shares and charges, lengths and harmonic wavenumbers are r²SCAN's. A free energy adds the ideal gas and three modes for each atom that comes or goes, and no other change in the film's vibrations or edges. To see whether the glass itself had relaxed, each full shell's form was undone, with any missing O put back in the best of up to 25 holes. A form one hop away wasn't, and may include such a gain. It's the end of one of the lowest few hops, and others may end lower. A metal counts as bonded to O and to H within 2.65 and 2.45 Å for In and 2.6 and 2.35 Å for Sn. A bond to O is broken or made if it passes that by 0.15 Å on both sides. Coordinates are in Å from the O, the vacant site, the H or the middle of two H.", "film's_making": "The film is modelled by 6 cubic and periodic cells of 154 atoms, with no surface and no hydrogen of their own. They're fully oxidised (In at +3, Sn at +4), so no cation dopes them, and they have no carriers. A learned potential cooled each from a melt, at 30 K/ps from 1,900 to 700 K, at no pressure. Its cations began mixed at random, and cells so small can't show whether they would separate. 1 more of this film's cells was dropped for beginning to crystallise. r²SCAN relaxed the cells to zero pressure, though a cube keeps a shear stress, mostly of 1 to 2 GPa, and aged them: it put a vacancy (neutral, and +2) or a proton at each O, or a hydride beside each metal atom, relaxed, undid that and relaxed again, and kept forms that were over 0.04 eV lower with no O–O or metal–metal bond. A wider search can still find lower ones. A sputtered or ALD film isn't made so, and its structure may differ.", "known_errors": "A random sample of defects was repeated, across some tens of amorphous oxides of In or Sn with various other cations. At the same structures, 34 r²SCAN levels differed in VASP by 0.03 eV, and 70 formation energies by 0.05 (root mean squares; 2 and 4% of the gap). From each method's conduction edge, 136 levels lay on average 0.53 eV higher in r²SCAN than in the RPA with G₀W₀'s edge, and 0.38 higher in HSE06 (20 and 14% of G₀W₀'s gap). DD-PBE0's and HISS's differed from the RPA's by 2 and 4% of it (root mean squares), though their gaps are 19 and 23% wider. None of those was a one-electron level, or that of a hydroxyl's own search. The following tests are of the same methods in amorphous In–Ga–Zn oxides, and not in this film. At 34 sites r²SCAN's search was repeated with twice the effort and another seed. Of their 60 forms, 49 kept their energy within 0.05 eV. Seven came out lower, by up to 0.4 eV (about 30% of r²SCAN's gap), and four higher, by up to 0.75. Forms in five compositions were relaxed again in cells eight times as large, in r²SCAN at the lower cutoff and with no new search. Some bare vacancies then gave their electrons to the band, and fell by 0.4 to 1.5 eV (30% of r²SCAN's gap or more), so the small cell can hold forms that a film wouldn't. They were all three neutral ones whose filled level lay within 0.3 eV of the conduction edge, three of 13 from there to 0.7, and seven of nine at +1 within 0.6, but none of 13 deeper forms. With electrons kept at the defect, 39 levels moved by 0.05 eV (root mean square; 4% of that gap), and 81 formation energies by 0.06, but 20 others, in which more than five atoms move over 0.5 Å, by 0.18 (15%). Where the ionised vacancy barely stays at its site, how far it settles depends on the search. ", "lab_check": "Nothing that this method gives for defects in this film has been checked against measurements. Against six measured amorphous oxides with Sn or Mg, HSE06's gaps were on average 31% too narrow, and HISS's and DD-PBE0's 12 and 15% off (root mean squares). What follows is of the same method in oxides of In, Ga and Zn alone. We found no measured thermodynamic level or formation energy of this defect in an amorphous film, so those and their trends with composition are unchecked. In crystalline ZnO, each method makes the vacancy deep, with no stable +1 charge, as is observed. Its filled level's depth there was 32% (1.0 eV) less than its absorption peak's energy in HSE06, which misses our bar of 0.8 eV, and 9 to 11% less in DD-PBE0 and HISS. With no bar set, 53 neutral vacancies' filled levels in amorphous InGaZnO₄ were compared with the mean optical depths of states in two sorts of transistor, which were put down to vacancies only by comparison with DFT. On average HSE06's were 17 and 31% too shallow, DD-PBE0's 36 and 13% too deep, and HISS's within 15%. HSE06's gap of amorphous InGaZnO₄ is 21% under measured ones, and DD-PBE0's and HISS's are 8 to 9% over.", "cell": {"atoms": "In28 Sn28 O98", "side_Å": 12.67, "film's_density_g/cm³": 6.7}, "site": "cell 1, site 144 (InSn2), an O that was chosen at random, apart from its cell's others", "that_O_in_the_perfect_film": {"its_metals_(and_how_many_O_each_has)": "Sn at 2.01 Å (6 O), In at 2.12 Å (5 O), Sn at 2.13 Å (6 O)", "Bader_charge_e": -1.27, "electron's_potential_energy_over_the_mean_at_O_eV": 0.13, "atoms_within_3.5_Å_xyz": "O 0.00 0.00 0.00; Sn -1.93 0.55 -0.13; In 1.02 -1.75 0.63; Sn 0.13 -0.49 -2.07; O -1.01 1.19 -1.99; O -1.97 -1.26 -1.48; O 0.91 -2.22 -1.42; O 1.25 -0.93 2.56; O 1.40 2.52 -0.98; O -0.78 -2.71 1.23; O 1.94 0.19 -2.60; O -2.68 0.67 1.75; O -1.94 2.64 -0.01; O 3.36 0.01 0.02"}, "cell's_gap_eV": {"r²SCAN": 1.35, "HSE06": 2.33, "DD-PBE0": 3.04, "HISS": 3.32, "HSE06, relaxed": 2.41}, "calculated_static_permittivity_in_the_correction": 15.3, "charges": [{"charge": "+2", "starting_structures": "28, of which 10 went to another place or bonding", "has_settled_at_another_O_site": {"its_metals_(and_how_many_O_each_has)": "Sn at 2.09 Å (5 O), In at 2.17 Å (6 O), In at 2.23 Å (5 O)", "Bader_charge_e": -1.28, "electron's_potential_energy_over_the_mean_at_O_eV": 0.45}, "from_the_chosen_site_Å": 4.17, "film's_change": {"furthest_move": "O by 2.81 Å", "move_over_0.5_Å": "3 O and 1 Sn", "bonds_broken": "3 In–O and 2 Sn–O", "bonds_made": "3 In–O and 3 Sn–O"}, "atoms_within_3.5_Å_xyz": "O -0.78 -0.57 -1.42; In 1.72 -1.52 -0.88; In -0.09 0.88 2.42; O -0.05 2.38 -1.03; O 1.85 0.36 -1.92; Sn -1.32 1.24 -2.02; O 1.23 2.13 1.27; O 0.11 -2.85 -0.48; Sn 1.89 2.14 -0.64; O -2.11 1.19 1.90; Sn -1.81 -2.31 -1.17; O 0.42 -1.09 2.98; O 3.11 -0.99 0.62", "formation_energy_eV": {"r²SCAN": 1.35, "HSE06": 1.45, "DD-PBE0": 2.09, "HISS": 2.53, "HSE06, relaxed": 1.55}, "of_which_the_images'_correction_in_r²SCAN_eV": 0.37, "a_lower_form_one_hop_away": {"hop": "the vacancy moves", "barrier_in_r²SCAN_eV": 0.45, "formation_energy_eV": {"r²SCAN": 1.06, "HSE06": 1.27, "DD-PBE0": 1.9, "HISS": 2.35, "HSE06, relaxed": 1.4}}, "formation_energy_at_the_chosen_site,_before_it_settles_eV": {"r²SCAN": 2.15, "HSE06": 2.41, "DD-PBE0": 3.05, "HISS": 3.78, "HSE06, relaxed": 2.48}}, {"charge": "+1", "starting_structures": "4, of which 2 gave electrons to the conduction band", "trapped_electrons": {"of_the_highest_filled_level": "Sn with 5 O has 32% (and gains 0.56 e)"}, "film's_change": {"furthest_move": "O by 0.85 Å", "move_over_0.5_Å": "5 O and 1 Sn", "bonds_broken": "1 Sn–O", "bonds_made": "1 In–O and 3 Sn–O"}, "trapped_electrons'_Kohn–Sham_level_eV": {"r²SCAN": -0.52, "HSE06": -1.02, "DD-PBE0": -1.7, "HISS": -1.66, "HSE06, relaxed": -1.15}, "formation_energy_eV": {"r²SCAN": 3.14, "HSE06": 3.25, "DD-PBE0": 3.58, "HISS": 4.16, "HSE06, relaxed": 3.32}, "of_which_the_images'_correction_in_r²SCAN_eV": 0.1}, {"charge": "0", "starting_structures": "26, of which 6 gave electrons to the conduction band", "trapped_electrons": {"of_the_highest_filled_level": "Sn with 4 O has 33% (and gains 1.01 e)"}, "film's_change": {"furthest_move": "O by 0.87 Å", "move_over_0.5_Å": "6 O and 3 Sn", "bonds_broken": "2 In–O and 4 Sn–O", "bonds_made": "2 In–O and 5 Sn–O"}, "atoms_within_3.5_Å_xyz": "Sn -1.86 0.54 0.09; In 1.33 -1.40 0.50; O 0.61 -1.68 -1.44; O -1.11 1.02 -1.96; O 1.21 2.12 -0.88; Sn 0.37 -0.08 -2.64; O -0.47 -2.56 1.13; O 1.38 -0.75 2.54; O 3.16 -0.08 -0.01; O -1.93 2.67 0.00; O -2.61 -1.53 -1.49; Sn -0.15 3.47 -0.46", "trapped_electrons'_Kohn–Sham_level_eV": {"r²SCAN": -0.34, "HSE06": -0.82, "DD-PBE0": -1.48, "HISS": -1.31, "HSE06, relaxed": -0.91}, "formation_energy_eV": {"r²SCAN": 2.96, "HSE06": 2.8, "DD-PBE0": 2.82, "HISS": 3.27, "HSE06, relaxed": 2.81}}], "level_(+2/0)_from_the_conduction_edge_eV": {"r²SCAN": 0.8, "HSE06": 0.67, "DD-PBE0": 0.36, "HISS": 0.37, "HSE06, relaxed": 0.63}, "that_level_with_the_lower_forms_one_hop_away_eV": {"r²SCAN": 0.95, "HSE06": 0.77, "DD-PBE0": 0.46, "HISS": 0.46, "HSE06, relaxed": 0.7}, "stable_charge_at_the_conduction_edge,_before_any_hop": {"r²SCAN": "+2", "HSE06": "+2", "DD-PBE0": "+2", "HISS": "+2", "HSE06, relaxed": "+2"}, "those_methods_agree_on_it": true, "levels_with_every_charge_at_the_chosen_site_eV": {"(+2/0)": {"r²SCAN": 0.4, "HSE06": 0.2, "DD-PBE0": -0.12, "HISS": -0.25, "HSE06, relaxed": 0.17}, "(+2/+1)": {"r²SCAN": 0.99, "HSE06": 0.84, "DD-PBE0": 0.53, "HISS": 0.38, "HSE06, relaxed": 0.84}, "(+1/0)": {"r²SCAN": -0.19, "HSE06": -0.44, "DD-PBE0": -0.76, "HISS": -0.89, "HSE06, relaxed": -0.51}}, "correlation_energy_U_there,_the_second_electron's_level_less_the_first's_eV": {"r²SCAN": -1.18, "HSE06": -1.28, "DD-PBE0": -1.29, "HISS": -1.26, "HSE06, relaxed": -1.34}, "notes": ["At charge +1, in r²SCAN, the highest filled level lies over the conduction edge or within 0.6 eV of it, so in a larger cell the band may take its electrons.", "At charge 0, the film doesn't go back once the defect is undone, but in r²SCAN stays 0.14 eV over where it began.", "At charge +2, a plain relaxation, as the O left it, took the vacancy to another site, and lower than its form at the chosen site settled, so it settled from there instead."], "note_on_the_runs": "A run of rough relaxations has up to four, with the time of all and the steps of the longest.", "run_times": ["rough r²SCAN relaxations of a search, in our DFT code, 41 runs (153 to 154 atoms): 90 to 2,381 s each on 4 vCPUs (AMD EPYC, AMD EPYC 9755, Intel Xeon).", "relaxations with a learned potential, and not DFT, 2 runs (153 atoms): 3 s each on one shared H100.", "r²SCAN relaxation and single point, in our DFT code, 7 runs (153 to 154 atoms): 142 to 796 s each on 8 vCPUs (AMD EPYC, AMD EPYC 9755, Intel Xeon).", "single points in HSE06, DD-PBE0, HISS, with the search for lower states, in our DFT code, 5 runs (153 to 154 atoms): 35 to 166 s each on one H100.", "HSE06 relaxation and single point, in our DFT code (153 atoms): 452 s on 16 vCPUs (AMD EPYC).", "HSE06 relaxation and single point, in our DFT code, 4 runs (153 to 154 atoms): 21 to 66 s each on one H100.", "the molecule O₂ in each method, in our DFT code (2 atoms): 72 s on one H200.", "r²SCAN force constants by finite differences, in our DFT code (154 atoms): 222 s on 8 vCPUs (AMD EPYC 9755).", "single points in r²SCAN, HSE06, DD-PBE0, HISS, with the search for lower states, in our DFT code (154 atoms): 113 s on one H100.", "single points in HSE06, with the search for lower states, in our DFT code (154 atoms): 34 s on one H100."]}